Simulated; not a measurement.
{"formula": "Ta5Si3", "space_group": "I4/mcm", "property": "phonon spectrum", "method": {"name": "harmonic phonons by finite displacements in r²SCAN", "program": "The DFT code for the forces and phonopy 4.13 for the interpolation, with our own scripts for the force constants and sums", "known_error": "In our tests on crystals that r²SCAN makes metals without moments, the entropy at 298 K was typically 2% from the measured one and at worst 13% too low (13 crystals), the highest optical frequency at Γ, without any longitudinal shift, typically 4% and at worst 14% (14), and the zone's boundary wasn't tested."}, "notes": ["The force constants are from frozen waves at 8 distinct wavevectors, on a superlattice that is at least 19 Å across.", "The electrons are smeared by 0.15 eV, which weakens any anomaly that comes from the Fermi surface.", "The sums over the modes are given whether or not the crystal survives to each temperature, and leave out anharmonicity, thermal expansion and the electrons' part.", "The k-points can move a metal's low modes far: in our tests a denser mesh raised one by half in one metal, and made a large imaginary one real in another.", "An instability that the Fermi surface causes between the calculated wavevectors could be missed, as could a weak one to a uniform strain.", "The Debye temperature is that of a Debye spectrum with the same mean frequency, and can lie far from the usual one, which rests on the sound waves.", "The dispersion's lines are in the reciprocal axes of the conventional cell, and run from Γ up to the wave that doubles the primitive cell. A point with * is interpolated, which is least sure for the lowest branches, and can make a real mode imaginary.", "Wavevectors q are in the reciprocal axes of the conventional cell. After ≡ comes the shortest equivalent one.", "The values leave out spin–orbit coupling.", "The remaining notes are on the crystal's structure and ground state.", "A real form can lie above another if it is made at high pressure or temperature. DFT can also misrank two forms, as r²SCAN puts rutile above anatase, and hcp Co above bcc."], "caution": "The crystal's structure or ground state is in some doubt; see the notes after the results.", "structure": {"cell": {"a": 9.957, "c": 5.094}, "sites": [["Ta", "4b", 0, 0.5, 0.25], ["Ta", "16k", 0.0751, 0.2198, 0], ["Si", "4a", 0, 0, 0.25], ["Si", "8h", 0.1653, 0.6653, 0]], "relaxed_in": "r²SCAN", "starting_structure": "a measured one from the Crystallography Open Database"}, "values": {"has_imaginary_modes": false, "highest_frequency_cm-1": 413, "optical_frequencies_at_gamma_cm-1": [90, 90, 105, 109, 118, 118, 119, 119, 129, 131, 132, 138, 138, 141, 143, 143, 145, 146, 146, 148, 158, 158, 162, 165, 165, 167, 224, 232, 239, 239, 265, 312, 361, 368, 368, 372, 395, 395, 399, 399, 401, 405, 408, 408, 408], "frequencies_at_zone_boundary_cm-1": {"q = (1/2, 1/2, 0)": [57, 64, 73, 78, 105, 105, 115, 117, 118, 120, 120, 121, 122, 123, 130, 134, 135, 142, 142, 143, 149, 149, 149, 149, 157, 161, 161, 164, 170, 225, 232, 233, 238, 268, 311, 366, 367, 370, 371, 394, 394, 399, 400, 401, 401, 406, 409, 413], "q = (0, 0, 1) ≡ (1, 0, 0)": [72, 81, 86, 90, 90, 97, 97, 111, 111, 117, 120, 120, 127, 133, 133, 139, 141, 142, 143, 146, 147, 147, 149, 149, 155, 160, 160, 171, 174, 227, 227, 233, 236, 272, 311, 364, 364, 370, 372, 393, 393, 397, 400, 400, 403, 408, 408, 411], "q = (1/2, 0, 1/2)": [86, 86, 95, 95, 104, 104, 115, 115, 118, 118, 124, 124, 129, 129, 134, 134, 138, 138, 140, 140, 150, 150, 153, 153, 156, 156, 162, 162, 199, 199, 226, 226, 229, 229, 368, 368, 372, 372, 374, 374, 397, 397, 398, 398, 402, 402, 406, 406]}, "dispersion_cm-1": {"(ζ, 0, 0)": {"ζ = 0": [0, 0, 0, 90, 90, 105, 109, 118, 118, 119, 119, 129, 131, 132, 138, 138, 141, 143, 143, 145, 145, 146, 148, 158, 158, 162, 165, 165, 167, 224, 232, 239, 239, 265, 312, 361, 368, 368, 372, 395, 395, 399, 399, 401, 405, 408, 408, 408], "ζ = 1/2*": [46, 56, 84, 91, 91, 102, 108, 114, 114, 119, 122, 123, 124, 127, 134, 138, 138, 140, 141, 147, 147, 149, 151, 154, 158, 158, 162, 167, 170, 226, 230, 236, 238, 269, 312, 363, 369, 370, 371, 394, 394, 397, 399, 403, 404, 405, 408, 412], "ζ = 1": [72, 81, 86, 90, 90, 97, 97, 111, 111, 117, 120, 120, 127, 133, 133, 139, 141, 142, 143, 146, 147, 147, 149, 149, 155, 160, 160, 171, 174, 227, 227, 233, 236, 272, 311, 364, 364, 370, 372, 393, 393, 397, 400, 400, 403, 408, 408, 411]}, "(ζ, ζ, 0)": {"ζ = 0": [0, 0, 0, 90, 90, 105, 109, 118, 118, 119, 119, 129, 131, 132, 138, 138, 141, 143, 143, 145, 145, 146, 148, 158, 158, 162, 165, 165, 167, 224, 232, 239, 239, 265, 312, 361, 368, 368, 372, 395, 395, 399, 399, 401, 405, 408, 408, 408], "ζ = 1/4*": [33, 39, 67, 82, 94, 100, 112, 117, 120, 122, 123, 124, 126, 128, 129, 137, 138, 142, 144, 145, 149, 149, 150, 156, 159, 161, 161, 164, 169, 225, 231, 236, 240, 267, 312, 362, 368, 369, 372, 394, 394, 399, 399, 400, 404, 407, 408, 411], "ζ = 1/2": [57, 64, 73, 78, 105, 105, 115, 117, 118, 120, 120, 121, 122, 123, 130, 134, 135, 142, 142, 143, 149, 149, 149, 149, 157, 161, 161, 164, 170, 225, 232, 233, 238, 268, 311, 366, 367, 370, 371, 394, 394, 399, 400, 401, 401, 406, 409, 413]}, "(0, 0, ζ)": {"ζ = 0": [0, 0, 0, 90, 90, 105, 109, 118, 118, 119, 119, 129, 131, 132, 138, 138, 141, 143, 143, 145, 145, 146, 148, 158, 158, 162, 165, 165, 167, 224, 232, 239, 239, 265, 312, 361, 368, 368, 372, 395, 395, 399, 399, 401, 405, 408, 408, 408], "ζ = 1/2*": [77, 77, 96, 103, 103, 105, 106, 114, 114, 118, 118, 118, 128, 128, 132, 137, 141, 141, 142, 148, 148, 149, 155, 155, 157, 161, 161, 161, 195, 204, 226, 226, 226, 228, 367, 368, 369, 369, 374, 376, 396, 396, 397, 399, 399, 406, 407, 407], "ζ = 1": [72, 81, 86, 90, 90, 97, 97, 111, 111, 117, 120, 120, 127, 133, 133, 139, 141, 142, 143, 146, 147, 147, 149, 149, 155, 160, 160, 171, 174, 227, 227, 233, 236, 272, 311, 364, 364, 370, 372, 393, 393, 397, 400, 400, 403, 408, 408, 411]}}, "density_of_states": {"bin_width_cm-1": 25, "percent_of_modes": [0, 1, 2, 7, 14, 22, 14, 0, 2, 7, 1, 0, 1, 1, 9, 9, 10]}, "mean_frequency_cm-1": 215, "mean_frequency_by_element_cm-1": {"Ta": 141, "Si": 338}, "debye_temperature_of_the_mean_frequency_K": 412, "widest_gap_cm-1": 39, "branch_groups": [{"branches": 34, "range_cm-1": [0, 272], "kinetic_energy_percent": {"Ta": 86, "Si": 14}}, {"branches": 14, "range_cm-1": [311, 413], "kinetic_energy_percent": {"Si": 95}}], "zero_point_energy_meV_per_atom": 40.0, "vibrational_free_energy_meV_per_atom": {"50 K": 40, "100 K": 37, "200 K": 21, "298 K": -4, "600 K": -124, "1000 K": -340}, "vibrational_entropy_J_per_K_mol_atoms": {"50 K": 2.3, "100 K": 8.9, "200 K": 20.6, "298 K": 29.1, "600 K": 45.5, "1000 K": 58.0}, "isochoric_heat_capacity_J_per_K_mol_atoms": {"50 K": 5.7, "100 K": 13.3, "200 K": 20.0, "298 K": 22.4, "600 K": 24.3, "1000 K": 24.7}, "isochoric_specific_heat_at_298_K_J_per_g_K": 0.181, "mean_on_site_force_constant_N_per_m": {"Ta": 241, "Si": 202}, "rms_displacement_along_one_axis_at_298_K_Å": {"Ta": 0.054, "Si": 0.066}, "rms_displacement_along_one_axis_at_0_K_Å": {"Ta": 0.027, "Si": 0.045}, "rms_displacement_by_axis_at_298_K_Å": {"Ta": {"c": 0.058, "perpendicular to c": 0.052}, "Si": {"c": 0.078, "perpendicular to c": 0.058}}}, "measured": ["Measured: heat capacity 181.34 J/(mol K), or 22.668 J/(K·mol of atoms) (298.15 K).", "Measured: heat capacity 181.34 J/(mol K) (298.15 K).", "Measured: standard entropy 280.75 J/(mol K) (298 K).", "Measured: standard entropy 35.11 J/(K·mol of atoms) (298 K).", "Measured: standard entropy 280.9 J/(mol K) (298 K)."], "ground_state": {"method": "r²SCAN", "program": "dft", "energy_above_hull_meV_per_atom": 53, "magnetic_order": "none"}, "notes_on_the_results": {"notes": ["The zone's boundary is listed only where a wave doubles the cell. The softest mode there has 94% of its kinetic energy on Ta, and moves the atoms mostly along c.", "The remaining notes are on the crystal's structure and ground state.", "The crystal lies 53 meV per atom above another structure of this formula, a measured one (COD 1528331) in space group I4/mcm too but with its atoms arranged differently.", "Spin–orbit coupling takes the ground state's density of states at the Fermi level from 0.42 to 0.33 per eV per atom."]}, "run_times": {"this_property": ["r²SCAN single point (16 atoms, 384 k-points): 28 s on 4 vCPUs (AMD EPYC).", "r²SCAN single point, 64 runs: from 38 s (16 atoms, 384 k-points) to 6.1 min (96 atoms, 64 k-points) on 16 vCPUs (AMD EPYC), summing to 2.7 h.", "phonopy, phonon spectrum and thermal properties from given force constants (16 atoms): 3 s on 4 vCPUs (Intel Xeon).", "phonopy, phonon density of states from given force constants (16 atoms): 2 s on 4 vCPUs (Intel Xeon).", "phonopy, phonon dispersion from given force constants (16 atoms): 1 s on 4 vCPUs (Intel Xeon).", "Together these used 43 vCPU-hours."]}}